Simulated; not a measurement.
{"formula": "C9H18N2O3S", "space_group": "P2_1", "property": "relaxed structure and formation energy", "method": {"name": "r²SCAN+rVV10", "program": "dft", "known_error": "On molecular and organic crystals with hydrogen in our tests, none with a Hubbard U, it put 14 formation energies 0.1 eV per atom below their measured enthalpies, and made volumes 5% too small, on average. Its competing phases and elements may have used any of our builds. Put on one zero, their energies agreed within 0.13 meV per atom in nine of ten, but about one magnetic run in fifty ended in another state."}, "notes": ["The hull is built from a list of measured and predicted phases of these elements, in the same method. Most of those were relaxed by a learned potential and then loosely by DFT, which in a few left the potential's cell as it was.", "The formation energy leaves out zero-point energy, which matters with so much hydrogen, and in our tests those of compounds rich in N–H bonds lay 0.06 to 0.19 eV per atom below their measured enthalpies.", "The cohesive energy is relative to free atoms, and not to free molecules.", "An organic compound can lie far above the hull and still keep, since its bonds change only over high barriers.", "The groups are judged by their atoms' distances, and leave out bonds to metals.", "A label such as C1 counts that element's sites, in the structure's order.", "The formation energy is relative to graphite, H₂ molecules, O₂ molecules, N₂ molecules and orthorhombic S₈.", "Our list of phases has no other structure of this formula, so none was compared.", "In a crystal of molecules, the gap in r²SCAN+rVV10 was typically 35 to 45% narrower than by G₀W₀ in our tests."], "values": {"formation_energy_eV_per_atom": -0.313, "energy_above_hull_meV_per_atom": 142, "cohesive_energy_eV_per_atom": 4.33, "band_gap_eV": 5.14, "gap_is_direct": false, "least_direct_gap_eV": 5.18, "density_g_per_cm3": 1.49, "volume_Å3_per_atom": 7.89, "magnetic_order": "none", "covalent_groups_of_non_metals_per_formula_unit": {"C9H18N2O3S": 1}, "dimensions_of_bonding": 0, "is_polar": true, "nearest_neighbours_Å": {"H–N": 1.01, "C–H": 1.09, "C–O": 1.24, "O–S": 1.44, "C–C": 1.52}, "neighbours": {"C1 and C7": "3 H at 1.09 Å and 1 C at 1.52 Å", "C2": "1 O at 1.24 Å, 1 N at 1.33 Å (O–C–N 122°) and 1 C at 1.53 Å", "C3 and C6": "2 H at 1.09 Å (107 to 109° apart), 1 N at 1.45 to 1.47 Å and 1 C at 1.52 to 1.53 Å (N–C–C 112°)", "C4, C8 and C9": "2 H at 1.09 to 1.10 Å (106° apart) and 2 C at 1.52 to 1.54 Å (C–C–C 113 to 115°)", "C5": "3 C (2 at 1.52 and 1 at 1.53 Å) and 1 S at 1.84 Å", "H1, H2, H3, H4, H5, H6, H7, H8, H10, H11, H12, H13, H15, H16, H17 and H18": "1 C at 1.09 to 1.10 Å", "H9": "1 N at 1.01 Å, facing 1 O at 2.00 Å (N–H···O 151°)", "H14": "1 N at 1.03 Å, facing 1 O at 1.81 Å (N–H···O 163°)", "O1 and O3": "1 S at 1.44 to 1.45 Å", "O2": "1 C at 1.24 Å", "N1": "1 H at 1.01 Å and 2 C at 1.33 and 1.45 Å (C–N–C 123°)", "N2": "1 H at 1.03 Å, 1 C at 1.47 Å and 1 S at 1.61 Å (C–N–S 121°)", "S": "2 O at 1.44 and 1.45 Å (119° apart), 1 N at 1.61 Å and 1 C at 1.84 Å"}, "lowest_mixture_of_other_formulas": [{"formula": "(NH4)2S", "space_group": "Fm-3m", "share_of_atoms": 0.333, "formation_energy_eV_per_atom": -0.377, "structure_is_from": "OQMD"}, {"formula": "H2O", "space_group": "R-3", "share_of_atoms": 0.273, "formation_energy_eV_per_atom": -1.067, "structure_is_from": "the Materials Project"}, {"formula": "C", "share_of_atoms": 0.242}, {"formula": "CH4", "space_group": "I-43m", "share_of_atoms": 0.151, "formation_energy_eV_per_atom": -0.258, "structure_is_from": "the Materials Project"}], "energy_above_that_mixture_meV_per_atom": 142}, "structure": {"cell": {"a": 5.558, "b": 10.974, "c": 8.56, "beta": 94.21}, "sites": [["C", "2a", 0.026, 0, 0.3543], ["C", "2a", 0.0437, 0.4192, 0.3768], ["C", "2a", 0.0977, 0.2834, 0.1558], ["C", "2a", 0.1609, 0.3711, 0.0257], ["C", "2a", 0.1607, 0.4747, 0.5283], ["C", "2a", 0.3262, 0.6253, 0.1616], ["C", "2a", 0.3716, 0.4013, 0.6025], ["C", "2a", 0.4238, 0.4159, 0.0456], ["C", "2a", 0.4554, 0.5544, 0.0401], ["H", "2a", 0.0353, 0.4479, 0.0247], ["H", "2a", 0.0602, 0.5458, 0.7481], ["H", "2a", 0.0958, 0.7639, 0.8527], ["H", "2a", 0.0984, 0.9131, 0.3173], ["H", "2a", 0.1247, 0.3247, 0.9133], ["H", "2a", 0.1726, 0.0567, 0.4043], ["H", "2a", 0.1345, 0.6022, 0.1557], ["H", "2a", 0.1954, 0.1978, 0.1464], ["H", "2a", 0.3162, 0.2951, 0.3675], ["H", "2a", 0.3087, 0.31, 0.6298], ["H", "2a", 0.337, 0.7229, 0.1365], ["H", "2a", 0.3515, 0.0756, 0.9456], ["H", "2a", 0.3901, 0.5897, 0.9248], ["H", "2a", 0.4031, 0.0602, 0.6631], ["H", "2a", 0.4411, 0.4455, 0.7103], ["H", "2a", 0.5103, 0.3832, 0.1564], ["H", "2a", 0.4722, 0.8766, 0.0455], ["H", "2a", 0.5205, 0.3932, 0.5267], ["O", "2a", 0.0788, 0.7014, 0.4206], ["O", "2a", 0.1497, 0.9587, 0.6837], ["O", "2a", 0.4404, 0.6612, 0.6024], ["N", "2a", 0.1674, 0.3315, 0.3105], ["N", "2a", 0.432, 0.6024, 0.3211], ["S", "2a", 0.2787, 0.6237, 0.4705]], "relaxed_in": "r²SCAN+rVV10", "before_relaxation": {"source": "a measured one from the Crystallography Open Database", "space_group": "P2_1", "cell": {"a": 5.68, "b": 11.117, "c": 8.762, "beta": 94.27}, "sites": [["C", "2a", 0.0185, 0, 0.3599], ["C", "2a", 0.0497, 0.4193, 0.3769], ["C", "2a", 0.0975, 0.2855, 0.1592], ["C", "2a", 0.1594, 0.3741, 0.0342], ["C", "2a", 0.1661, 0.4736, 0.526], ["C", "2a", 0.3363, 0.6243, 0.1674], ["C", "2a", 0.3686, 0.398, 0.6002], ["C", "2a", 0.4202, 0.4159, 0.0514], ["C", "2a", 0.4561, 0.5528, 0.0464], ["H", "2a", 0.0554, 0.4454, 0.0373], ["H", "2a", 0.0576, 0.5393, 0.7309], ["H", "2a", 0.0748, 0.7706, 0.8497], ["H", "2a", 0.0911, 0.9245, 0.33], ["H", "2a", 0.1281, 0.3353, 0.933], ["H", "2a", 0.1404, 0.0532, 0.4077], ["H", "2a", 0.1652, 0.6064, 0.1589], ["H", "2a", 0.1782, 0.208, 0.144], ["H", "2a", 0.298, 0.3026, 0.3572], ["H", "2a", 0.3121, 0.3164, 0.6184], ["H", "2a", 0.3562, 0.7114, 0.1483], ["H", "2a", 0.3724, 0.0697, 0.9418], ["H", "2a", 0.3963, 0.5823, 0.9442], ["H", "2a", 0.424, 0.0683, 0.663], ["H", "2a", 0.4259, 0.4346, 0.6977], ["H", "2a", 0.4933, 0.3854, 0.15], ["H", "2a", 0.495, 0.879, 0.0314], ["H", "2a", 0.4975, 0.3947, 0.5319], ["O", "2a", 0.0962, 0.6984, 0.4234], ["O", "2a", 0.1388, 0.96, 0.6815], ["O", "2a", 0.45, 0.6541, 0.598], ["N", "2a", 0.1673, 0.3313, 0.3123], ["N", "2a", 0.435, 0.5954, 0.3235], ["S", "2a", 0.2879, 0.619, 0.4703]]}}, "measured": ["Measured at 173 K: a = 5.680 Å, b = 11.117 Å, c = 8.762 Å and β = 94.27° (Linden et al., Acta Crystallographica C, 1999; COD 2008757). The relaxed volume is 5.6% smaller. In the measured cell, the relaxed fractional coordinates put every atom but H within 0.11 Å of its measured place, and every H within 0.22 Å. A measured place of H is often rough, above all where it was found with X-rays, which hardly see H and put it too near the atom that it is bonded to."], "notes_on_the_results": {"notes": ["DFT reaches this structure both by itself and after a learned potential has taken the relaxation's first steps. No distortion of lower symmetry was looked for, except any that an order of spins or orbitals brings, so the crystal may be unstable against one.", "Its volume ends 6% smaller than in the measured structure from which it began. The calculation leaves out thermal and zero-point expansion.", "The strongest bonds, judged by their lengths, form separate C₉H₁₈O₃N₂S groups, and the shortest contact between those is H–O at 1.81 Å. Between atoms other than H it is O–N at 2.81 Å.", "No moments survive from a start with parallel spins.", "The band gap is indirect, from the zone-boundary point k = (0, 0, 0.5) to a point near k = (0.42, 0.33, −0.17). The least direct gap lies at the zone-boundary point k = (0, 0, 0.5). Here k is in the reciprocal axes of the conventional cell."]}, "run_times": {"relaxation_and_ground_state": ["The learned potential PET-MAD, first guess at the structure, which DFT may not use (66 atoms): 29 s on 4 vCPUs (Intel Xeon).", "r²SCAN+rVV10 single point, 2 runs (66 atoms, 16 k-points, spin-polarised): 18 to 22 s each on 16 vCPUs (Intel Xeon).", "r²SCAN+rVV10 relaxation, 3 runs (66 atoms): from 27 s (12 k-points, 10 steps) to 47 s (84 k-points, 2 steps) on 16 vCPUs (Intel Xeon), summing to 2.0 min.", "r²SCAN+rVV10 single point with band energies, 3 runs (66 atoms, 24 k-points): from 26 s (bands at 25 k-points) to 69 s (bands at 75 k-points) on 16 vCPUs (Intel Xeon), summing to 2.0 min.", "Together these used 77 vCPU-minutes."]}}